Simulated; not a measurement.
{"formula": "CsNd2Ag3Te5", "space_group": "Cmcm", "property": "band gap under pressure", "method": {"name": "r²SCAN+rVV10, from cells of slightly less and more volume with the shape and atoms relaxed, at 0 K", "program": "our DFT code", "known_error": "In our tests of r²SCAN on nine mostly stiff crystals without moments, the gap's dE/d ln V was on average 1.0 eV from the measured one and its dE/dP 7 meV per GPa, though a soft crystal's error per GPa can be many times that; none of those tests used our PAW files with 4f in the core."}, "notes": ["With 4f held in the core, the band edges are those of the other electrons, and the real crystal may have a 4f level between them.", "The slopes leave out spin–orbit coupling, which can change them.", "The remaining notes are on the crystal's structure and ground state.", "Nd is calculated as trivalent, with its 4f electrons held in the core, so their moment and levels are left out. Its PAW file is pslibrary's, regenerated with an added f projector that was set by agreement with VASP.", "r²SCAN+rVV10 puts Cu's and Ag's filled d levels too high, so such a compound's gap is typically 0.6 to 1.1 eV too narrow, and can close.", "With spin–orbit coupling a gap in r²SCAN+rVV10 is usually too narrow, so it needn't be nearer the real one than the gap without.", "The ground state's values with spin–orbit coupling are our DFT code's without it, plus the changes that VASP finds in r²SCAN, since our DFT code can't add it with our PAW files that hold 4f electrons in the core."], "caution": "The crystal's structure or ground state is in some doubt; see the notes after the results.", "values": {"gap_slope_with_pressure_meV_per_GPa": -74.7, "gap_slope_with_log_volume_eV": 2.72, "least_direct_gap_slope_with_log_volume_eV": 1.88, "hydrostatic_bulk_modulus_GPa": 36.5}, "structure": {"cell": {"a": 4.612, "b": 16.144, "c": 18.847}, "sites": [["Cs", "4c", 0, 0.0583, 0.25], ["Ag", "4c", 0, 0.34, 0.25], ["Ag", "8f", 0, 0.4146, 0.5277], ["Nd", "8f", 0, 0.1909, 0.5935], ["Te", "4c", 0, 0.7443, 0.25], ["Te", "8f", 0, 0.1714, 0.0731], ["Te", "8f", 0, 0.4411, 0.1209]], "relaxed_in": "r²SCAN+rVV10", "starting_structure": "a measured one from the Crystallography Open Database"}, "ground_state": {"method": "r²SCAN+rVV10", "program": "our DFT code", "energy_above_hull_meV_per_atom": 0, "band_gap_eV": 1.18, "band_gap_with_spin_orbit_eV": 0.99, "magnetic_order_without_4f_moments": "none"}, "notes_on_the_results": {"notes": ["With 2% less and more volume (steps of 0.02 in ln V), and the shape and atoms relaxed, the pressure changes by +0.76 and −0.70 GPa, which is a bulk modulus of 36.5 GPa. Each 1% of volume changes a by 0.25%, b by 0.40% and c by 0.35%.", "The r²SCAN+rVV10 gap changes by −56 meV when squeezed and by +53 meV when stretched, so dE/d ln V is 2.72 eV and dE/dP is −74.7 meV per GPa.", "The least direct gap changes by −38 meV when squeezed and by +37 meV when stretched, so its dE/d ln V is 1.88 eV and its dE/dP is −51.6 meV per GPa.", "The remaining notes are on the crystal's structure and ground state.", "The ground state's band edges weren't searched for again with spin–orbit coupling, so its gap with that may be too wide."]}, "run_times": {"this_property": ["Our DFT code, r²SCAN+rVV10 relaxation in a fixed cell, 6 runs (22 atoms, 54 k-points): from 37 s (1 step) to 1.7 min (4 steps) on 16 vCPUs, summing to 7.0 min.", "Our DFT code, r²SCAN+rVV10 single point with band energies, 3 runs (22 atoms, 20 k-points, bands at 32 k-points): 13 to 63 s each on 16 vCPUs, summing to 98 s.", "Together these used 2.3 vCPU-hours."]}}